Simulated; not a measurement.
{"formula": "SrCaPd2Sn4", "space_group": "Amm2", "property": "Mössbauer parameters", "of": {"nucleus": "119Sn"}, "method": {"name": "r²SCAN", "program": "dft", "known_error": "In our tests its isomer shifts missed 27 measured ones by 0.12 mm/s on average, and its splittings were typically a quarter off, and too large for tin(II)."}, "notes": ["The parameters are for atoms at rest. Velocities are for the γ ray of 23.87 keV. The splitting has the sign of eQVzz, for the excited level's tabulated quadrupole moment Q of −132 mb (Stone, IAEA, INDC(NDS)-0833, 2021). A site's number counts its element's sites in the structure's order.", "The isomer shift is against CaSnO₃ or SnO₂, from the density at the nucleus by a straight line that is fitted to the measured shifts of 27 sites. How well it ranks similar crystals hasn't been tested.", "Spin–orbit coupling is left out, which can move the gradients at and beside Sn. In our tests it moved some heavy elements' by next to nothing, and Bi's in Bi₂Se₃ by over half."], "structure": {"cell": {"a": 7.526, "b": 4.461, "c": 11.567}, "sites": [["Sr", "2a", 0, 0, 0], ["Ca", "2b", 0.5, 0, 0.1305], ["Pd", "2a", 0, 0, 0.2721], ["Pd", "2b", 0.5, 0, 0.8593], ["Sn", "4c", 0.2052, 0, 0.7108], ["Sn", "4c", 0.3002, 0, 0.4163]], "relaxed_in": "r²SCAN", "starting_structure": "a calculated one from the Open Quantum Materials Database"}, "values": {"sites": {"Sn1": {"isomer_shift_mm_per_s": 2.11, "quadrupole_splitting_mm_per_s": -1.01, "Vzz_1e21_V_per_m2": 11.5, "asymmetry": 0.6, "Vzz_axis": "along c"}, "Sn2": {"isomer_shift_mm_per_s": 2.15, "quadrupole_splitting_mm_per_s": -1.2, "Vzz_1e21_V_per_m2": 14.3, "asymmetry": 0.3, "Vzz_axis": "at 79° to its shortest bond (to Pd)"}}, "mean_isomer_shift_mm_per_s": 2.13}, "ground_state": {"method": "r²SCAN", "program": "dft", "energy_above_hull_meV_per_atom": 12, "magnetic_order": "none"}, "notes_on_the_results": {"notes": ["By Löwdin's projections, Sn1's valence shell holds 1.44 s and 2.77 p electrons, of which the p orbital along the axis of Vzz holds 0.83 electrons, and the two across it 0.97 each on average; Sn2's valence shell holds 1.43 s and 2.74 p electrons, of which the p orbital along the axis of Vzz holds 0.81 electrons, and the two across it 0.96 each on average. These counts move charge from anions to cations, so they compare only between sites with like neighbours, and to about 0.03 electron. In our tests an imbalance of under 0.2 electron followed the gradient poorly. In a few test crystals an s electron was worth about +3.6 mm/s of shift, and a p electron −0.4."]}, "run_times": {"this_property": ["r²SCAN single point with electric field gradients, 2 runs (8 atoms): 20 s (960 k-points) and 35 s (2,160 k-points) on 16 vCPUs (AMD EPYC).", "r²SCAN single point (8 atoms, 540 k-points): 56 s on 4 vCPUs (AMD EPYC).", "Together these used 18 vCPU-minutes."]}}